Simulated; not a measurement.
{"formula": "BaTiO3", "space_group": "C222_1", "property": "point defect", "of": {"defect": "interstitial Ba"}, "method": {"name": "r²SCAN supercell at one k-point, searched from several starting structures in PBEsol, relaxed in VASP, given its energies by single points in our DFT code, corrected for its size, and set against HSE06's band edges", "program": "VASP 6.6.1 for the supercells' structures, with our DFT code for their energies, our DFT code for the band edges and the permittivity, and pydefect 0.10.1 for the correction", "known_error": "This sort of defect wasn't checked systematically, but donors' levels deeper than 0.1 eV were 0.4 eV from measured ones on average, and anion vacancies' 0.6 eV; formation energies were 0.5 eV off for Schottky and Frenkel pairs, nearly all in halides, and a like calculation of neutral oxygen vacancies was 0.8 eV off. All those tests but the oxygen vacancies' had VASP's energies for the supercells, and not our DFT code's. The cells weren't relaxed again in our DFT code, which would usually change the energies only slightly. A capture's relaxation and emission peak are more sensitive to that."}, "notes": ["O₂ is taken as no richer than at 1000 K and 1 bar, and all else is at 0 K.", "Only its likeliest places were calculated, so a lower one may have been missed. Only the nearest neighbours are listed, so longer bonds may be left out. In such a compound of Ti, HSE06's gap may be too wide as well as too narrow, and the levels' depths err with it. The edges' error also passes into the formation energies of charged states, and of those with a shallow or localised carrier.", "The remaining notes are on the crystal's structure and ground state.", "The crystal lies 6 meV per atom above another structure of this formula, a measured one (COD 9016624) in space group R3m.", "A real form can lie above another if it is made at high pressure or temperature. DFT can also misrank two forms, as r²SCAN puts rutile above anatase, and hcp Co above bcc.", "The gap in r²SCAN is typically 20 to 30% too narrow, by our tests."], "caution": "Some of these results are doubtful; see the notes after them.", "structure": {"cell": {"a": 5.764, "b": 9.914, "c": 13.987}, "sites": [["Ba", "4b", 0, 0.0009, 0.25], ["Ba", "8c", 0.0146, 0.3343, 0.0966], ["Ti", "4a", 0.0271, 0, 0], ["Ti", "8c", 0.0237, 0.3314, 0.8461], ["O", "4b", 0, 0.5208, 0.25], ["O", "8c", 0.0004, 0.1644, 0.9196], ["O", "8c", 0.2244, 0.2557, 0.7532], ["O", "8c", 0.2473, 0.0822, 0.0806], ["O", "8c", 0.2489, 0.0844, 0.4191]], "relaxed_in": "r²SCAN", "starting_structure": "a calculated one from the Materials Project"}, "values": {"host_band_gap_eV": 3.6, "stable_charges": null, "transition_levels": [{"charges": "+2/+1", "above_valence_band_eV": 3.14, "below_conduction_band_eV": 0.47, "kind": "electron localised at the defect"}, {"charges": "+1/0", "above_valence_band_eV": null, "below_conduction_band_eV": null}], "formation_energy_with_fermi_level_at_valence_band_top_eV": {"+2": 0.26, "+1": 3.4, "0": null}, "formation_energy_with_fermi_level_in_mid_gap_eV": 3.86, "growth_for_these_energies": {"favours_the_defect": "most", "chemical_potentials_from_elements_at_0_K_eV": {"Ba": -0.64}, "in_equilibrium_with": ["solid Ba₄Ti₃O₁₀ from the Materials Project", "solid Ti₂O from the Materials Project"]}, "opposite_growth": {"chemical_potentials_from_elements_at_0_K_eV": {"Ba": -5.77}, "in_equilibrium_with": ["O₂ gas at 1000 K and 1 bar", "solid BaTi₂O₅ from the Materials Project"], "adds_to_formation_energy_eV": 5.13}, "unpaired_electrons": {"+2": 0, "+1": 1}, "capture_of_a_carrier": {"charge_before": 1, "captures": "hole", "zero_phonon_line_eV": 3.14, "relaxation_energy_eV": 0.84, "mean_phonon_energy_meV": 74, "huang_rhys_factor": 11.3, "classical_barrier_to_nonradiative_capture_eV": 1.57, "emission_peak_if_radiative_eV": 2.3, "emission_width_at_300_K_eV": 0.62}}, "ground_state": {"method": "r²SCAN", "program": "our DFT code", "energy_above_hull_meV_per_atom": 6, "magnetic_order": "none"}, "notes_on_the_results": {"notes": ["Charges from +2 to 0 were calculated, in a supercell of 90 atoms whose images lie 9.9 Å apart. There, at one mean-value k-point, away from Γ, VASP relaxed six defect structures with PBEsol, and then, with r²SCAN, the best at each charge that the defect held. A relaxation stops, often at its first step in the second functional, once it is predicted to gain under 4 meV more in the first or 8 meV in the second, and that gain is counted. One that runs out of steps may have up to 50 meV left. The size correction (after Kumagai and Oba) uses a static permittivity taken as 29 to over 200 by axis. In our DFT code's perturbation theory with r²SCAN a polar vibration is too near zero in frequency to fix the permittivity, and that vibration is taken as real and very soft.", "Aligned by the mean electrostatic potential, HSE06's valence-band top lies 0.72 eV below r²SCAN's, and its conduction-band bottom 0.42 eV above r²SCAN's, whose gap is 2.47 eV with the supercell's settings. Unless it is said below, a deep level stays put while those edges move, so its depth changes by that edge's shift.", "The formation energies and levels are from single points in our DFT code with r²SCAN, at the same k-point, on the structures that VASP relaxed: the perfect cell's and the defect's at a charge of +2, and also as the trapped electron distorts it. The elements' energies are our DFT code's too, as the chemical potentials are. The structures, the spins, the orbitals that decide which states count, the band masses and the relaxation that follows a capture are VASP's. So are r²SCAN's own gap and band edges above, and the energy by which the perfect crystal traps a carrier, which therefore compares only roughly with the energies here.", "At the level (+2/+1) the electron is localised on a pair of Ti that were 2.58 Å apart. Its energy is taken from the orbital that it fills, in the distorted cell with that orbital empty, since r²SCAN would spread it out, and moves with the conduction-band bottom from r²SCAN to HSE06. The level (+1/0) isn't given: a further electron may well be held like the one before it, but this method can't show how deeply. It isn't known whether the defect can turn negative.", "At a charge of +2, it has 4 O at 2.26 to 2.74 Å, and one O atom has moved 0.9 Å away from it. At a charge of +1 the defect has the localised electron. It is shared by two Ti, which close from 2.58 to 2.43 Å and hold 39% and 32% of its orbital.", "From its element at 0 K, whatever else that would form, it costs 0.64 eV less.", "At a charge of +1 the defect can capture a hole from the valence-band top, which frees 3.14 eV. The atoms then move, by 2.0 amu^½ Å in mass-weighted distance, and give 0.84 eV to phonons, so the emission peaks at 2.30 eV. Of that relaxation, 0.25 eV is the correction for the cell's size, mostly for the ions' polarisation beyond it. The motion and its forces are only those within the cell. By the forces that set off that motion, the phonons' mean energy is 74 meV, and so the Huang–Rhys factor is 11. That makes the band 0.59 eV wide at half its height in the cold, and 0.62 eV at 300 K. The two states' parabolas cross 1.6 eV up, which is the classical barrier to capture without light. Any error in HSE06's gap passes into these energies. Stiff modes rule the phonons' mean energy, so the Huang–Rhys factor is a lower bound. The hole is taken from its band's edge, though by this method it first traps itself in this crystal, by 0.67 eV, which would lower the zero-phonon line by as much. In our tests in GaN, this method's emission peaks were 0.15 to 0.9 eV too low.", "A separate search, for the crystal's doping limits, found this defect lower, with a formation energy at the valence-band top of −0.96 eV at a charge of +3 (for a charged state, that is VASP's energy plus the two codes' difference in this study). So which charges are stable isn't settled, nor is any level or energy that this undercuts.", "These numbers aren't settled, and are only for information. The charges that came out stable are +2, +1 and 0. With the Fermi level at the valence-band top, the formation energy came out at 7.00 eV or less at a charge of 0. A bound isn't a run's energy, but that of the next charge with a weakly bound carrier added."]}, "run_times": {"this_property": ["Our DFT code, r²SCAN single point (30 atoms, 24 k-points): 22 s on 4 vCPUs (AMD EPYC).", "Our DFT code, HSE06 single point (30 atoms, 32 k-points): 3.1 min on 16 vCPUs (AMD EPYC).", "Our DFT code, r²SCAN single point with band energies (30 atoms, 75 k-points, bands at 4 k-points): 14 s on 16 vCPUs (AMD EPYC).", "Our DFT code, r²SCAN DFPT Γ-point phonons, permittivity and Born charges with their ground state (30 atoms, 48 k-points, further k-points of its own for the field's response): 2.5 min on 16 vCPUs (AMD EPYC).", "Our DFT code, r²SCAN DFPT Γ-point phonons with their ground state (30 atoms, 192 k-points): 8.7 min on 16 vCPUs (AMD EPYC).", "pydefect, finite-size charge corrections, 12 runs: 3 to 11 s each on 4 vCPUs, summing to 71 s.", "Our DFT code, r²SCAN single point, 3 runs (1 k-point): from 23 s to 44 s (both of those: 91 atoms, charged cell) on 4 vCPUs (Intel Xeon), summing to 1.7 min.", "Our DFT code, r²SCAN single point with band energies (30 atoms, 75 k-points, bands at 13 k-points): 40 s on 4 vCPUs (Intel Xeon).", "Its runs, timed or not, include those on the perfect crystal, and any on an element, but not those behind its hull of competing phases."]}}